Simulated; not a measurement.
{"formula": "Hf", "space_group": "Fmm2", "property": "Bader charges", "method": {"name": "r²SCAN, with Bader's analysis of the density", "program": "our DFT code", "known_error": "In our tests on over 100 crystals, our DFT code's and VASP's mean charges of an element differed by 0.01 e in the median, and by about 0.3 e at most, in perchlorates, where our DFT code's match a calculation with all the electrons."}, "notes": ["A Bader charge is not an oxidation state: in a salt it's usually smaller, and in an alloy it also counts how the atoms share the space.", "Our own script averages the atoms' charges, and gives any maximum of the density on a bond between two like atoms of a non-metal or metalloid to those atoms.", "Electrons between the atoms, as in an electride, count as an atom's unless the density has a maximum there.", "The values leave out spin–orbit coupling."], "caution": "The crystal's structure or ground state is in some doubt; see the notes after the results.", "values": {"mean_charges_e": {"Hf": 0.0}, "mean_basin_volumes_Å3": {"Hf": 22.4}}, "structure": {"cell": {"a": 3.203, "b": 15.36, "c": 5.473}, "sites": [["Hf", "4a", 0, 0, 0], ["Hf", "8c", 0, 0.1633, 0.3389]], "relaxed_in": "r²SCAN", "starting_structure": "a calculated one from the Alexandria database"}, "ground_state": {"method": "r²SCAN", "program": "our DFT code", "energy_above_hull_meV_per_atom": 86, "magnetic_order": "ferromagnetic", "kind_of_order_is_decided_in_this_method": false}, "notes_on_the_results": {"notes": ["The remaining notes are on the crystal's structure and ground state.", "Another structure of this formula, a measured one (COD 1539076) in space group P6_3/mmc, lies 86 meV per atom below the crystal.", "The magnetic order is undecided, since the lowest states are too close to rank with confidence. DFT often gives a metal weak moments that the real one lacks, so this one's may not be real."]}, "run_times": {"this_property": ["Our DFT code, r²SCAN single point with Bader charges (3 atoms, 3,240 k-points, spin-polarised): 58 s on 16 vCPUs (AMD EPYC)."]}}